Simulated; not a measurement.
{"formula": "C6H11ClNO2Rh", "space_group": "P-1", "property": "orbital make-up of the electronic states", "method": {"name": "r²SCAN+rVV10, with Löwdin's projections of the states", "program": "our DFT code", "known_error": "In our tests on 61 crystals, our DFT code and VASP agreed within 0.05 eV on a centre and 1 point on a share nine times in ten, but another choice of orbitals often changes a share by 10 to 60% of itself, and typically moves a centre by 0.1 eV, or by 0.3 for an early metal's d and 0.7 for a metal's p."}, "notes": ["Our DFT code projects the states on free atoms' orbitals, made orthogonal by Löwdin's method, and our own script averages over energy, so counts and shares are approximate.", "A shell's centre is the mean energy of the middle 80% of its filled states, over all its element's atoms, and its marks are the means around their 10% and 90% points. Its count includes its share of the bonds, so a formally empty shell has one too.", "Energies are from the valence-band top, and states are counted down to −12 eV. A shell may have gaps between its marks, so its centre is a mean and needn't be a level. Weight in a distant band can pull a mark far out, and the centre too.", "The shares of the highest filled and the lowest empty state are means over any states that are degenerate with them. Those within 0.3 eV can differ, since a flatter band nearby can outweigh that state.", "The rest of the states lies in shells that aren't named, such as most elements' outer s, or in no orbital, as between the atoms. Most metals' empty p shells aren't projected on, so their neighbours' counts and shares take in part of that weight.", "The remaining notes are on the crystal's structure and ground state.", "In a crystal of molecules, the gap in r²SCAN+rVV10 was typically 35 to 45% narrower than by G₀W₀ in our tests."], "caution": "Some of these results are doubtful; see the notes after them.", "values": {"filled_shells": {"N 2p": {"electrons_per_atom": 3.8, "centre_eV": -5.54, "lower_mark_eV": -10.1, "upper_mark_eV": -2.0}, "H 1s": {"electrons_per_atom": 0.7, "centre_eV": -5.09, "lower_mark_eV": -10.3, "upper_mark_eV": -2.6}, "Rh 4d": {"electrons_per_atom": 7.9, "centre_eV": -2.0, "lower_mark_eV": -7.0, "upper_mark_eV": -0.1}, "C 2p": {"electrons_per_atom": 2.8, "centre_eV": -5.13, "lower_mark_eV": -7.9, "upper_mark_eV": -2.9}, "O 2p": {"electrons_per_atom": 4.4, "centre_eV": -6.58, "lower_mark_eV": -9.2, "upper_mark_eV": -3.7}, "Cl 3p": {"electrons_per_atom": 5.6, "centre_eV": -1.99, "lower_mark_eV": -3.2, "upper_mark_eV": -0.8}}, "shares_within_0.3_eV_of_the_valence_band_top_percent": {"Rh 4d": 76, "C 2p": 3, "Cl 3p": 2, "N 2p": 2, "H 1s": 1, "the rest": 16}, "shares_within_0.3_eV_of_the_conduction_band_bottom_percent": {"C 2p": 46, "O 2p": 17, "Rh 4d": 17, "Cl 3p": 3, "H 1s": 2, "N 2p": 1, "the rest": 14}, "shares_of_the_highest_filled_state_percent": {"Rh 4d": 76, "C 2p": 4, "N 2p": 2, "Cl 3p": 1, "H 1s": 1, "the rest": 16}, "shares_of_the_lowest_empty_state_percent": {"C 2p": 51, "O 2p": 19, "Rh 4d": 15, "Cl 3p": 2, "H 1s": 2, "the rest": 11}}, "structure": {"cell": {"a": 7.021, "b": 7.297, "c": 10.33, "alpha": 80.66, "beta": 83.06, "gamma": 61.49}, "sites": [["N", "2i", 0.1336, 0.261, 0.1914], ["H", "2i", 0.0582, 0.0756, 0.8522], ["H", "2i", 0.1351, 0.8183, 0.9319], ["H", "2i", 0.0931, 0.3444, 0.1003], ["H", "2i", 0.1885, 0.86, 0.7606], ["H", "2i", 0.2062, 0.9561, 0.2769], ["H", "2i", 0.2128, 0.5495, 0.2801], ["H", "2i", 0.2688, 0.9793, 0.1065], ["H", "2i", 0.2905, 0.5428, 0.1105], ["H", "2i", 0.395, 0.1518, 0.3119], ["H", "2i", 0.4667, 0.1504, 0.1423], ["H", "2i", 0.4909, 0.4414, 0.2273], ["Rh", "2i", 0.128, 0.5449, 0.6845], ["C", "2i", 0.0133, 0.7329, 0.5394], ["C", "2i", 0.0713, 0.9236, 0.8419], ["C", "2i", 0.1469, 0.0536, 0.1839], ["C", "2i", 0.3343, 0.4563, 0.2082], ["C", "2i", 0.3469, 0.2419, 0.2155], ["C", "2i", 0.3591, 0.3651, 0.5856], ["O", "2i", 0.0591, 0.1485, 0.5513], ["O", "2i", 0.4963, 0.7489, 0.4741], ["Cl", "2i", 0.2664, 0.315, 0.8772]], "relaxed_in": "r²SCAN+rVV10", "starting_structure": "a measured one from the Crystallography Open Database"}, "ground_state": {"method": "r²SCAN+rVV10", "program": "our DFT code", "energy_above_hull_meV_per_atom": 163, "magnetic_order": "none"}, "notes_on_the_results": {"notes": ["What a shell has below the lowest energy that is counted, as in the 2s bands of N, O and F, is left out, so its count can be short. That limit may run through a band here, so the marks and centres of N 2p and H 1s may depend on it.", "The remaining notes are on the crystal's structure and ground state.", "Its volume ends 7% smaller than in the measured structure from which it began. The calculation leaves out thermal and zero-point expansion."]}, "run_times": {"this_property": ["Our DFT code, r²SCAN+rVV10 single point with density of states (44 atoms, 48 k-points, 486-point k-mesh for the density of states): 89 s on 16 vCPUs (AMD EPYC)."]}}